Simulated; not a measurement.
{"material": "amorphous Ga₆₅Zn₃₅ oxide", "family": "amorphous oxide semiconductors", "design": {"base": "Zn", "second": "Ga", "second_percent": 65, "third": null, "third_percent": 0, "fourth": null, "fourth_percent": 0}, "nominal_atomic_percent": {"Ga": 27.96, "O": 56.99, "Zn": 15.05}, "method": "One cell of this glass, which learned potentials quenched from the melt and DFT then relaxed. One cell's values scatter about the glass's. Springs kept the hot anions from pairing. So fast a quench leaves more disorder than a real glass has, and the composition may really crystallise or unmix. VASP then calculated the cells in r²SCAN+rVV10 at one k-point, without spin. A cell counts as relaxed if no force is over 0.15 eV/Å. A learned potential proposes how the ions follow a strain or a field, and directions in which it slides are pinned. That can leave one cell's modulus a fifth too high. The moduli are Voigt's averages, an upper bound. Neighbours are counted within 1.32 times the cation's usual distance to its three nearest anions, and their means are over the cations. The mean bond length averages each kind of bond's median. The formation energy is from the elements' crystals and molecules, whose runs had their own cutoff and k-meshes, with no correction. The electrons' responses are plain r²SCAN's. ε∞ is from our DFT code, by perturbation theory on a 3×3×3 mesh, with the cells as VASP had relaxed them. The ions' part of κ is VASP's, with Born charges from a finite field at one k-point. The spectrum is VASP's, of independent electrons on a 3×3×3 mesh, with the empty bands raised by HSE06's shift. Tauc's line is fitted where α is 30,000 to 200,000 per cm, and no gap is given where it ends well below the cells' lowest transitions. The index is at 633 nm, from our DFT code's ε∞, with that spectrum's dispersion.", "check_against_measurements": {"summary": "Against measurements on dense films and bulk glasses of oxides and oxynitrides, this method's mean error, and its root-mean-square error in a change, were: density 1% low and 5% (45 cases); Young's modulus 18% low and 21% (29 cases); index 1% high and 3% (34 cases); dielectric constant κ 3% low and 37% (76 cases); Tauc gap 13% low and 23% (31 cases, and 1 with no value). Over amorphous materials of all sorts, they were 1% high and 2% for 50 bond lengths, and 1% high and 13% for 53 coordination numbers. No formation energy or thermal conductivity was compared. Those cases had ε∞ from VASP's finite field at one k-point, so the index and κ with our DFT code's ε∞ haven't been compared with measurements.", "properties": {"density": {"bar": "met", "least_change_taken_as_resolved": "12%"}, "Young's modulus": {"bar": "missed, with an error in a change of 21% (23% among films), against a bar of 11% and 64% for predicting no change", "least_change_taken_as_resolved": "26%"}, "refractive index": {"bar": "missed, with an error in a change of 4.1% among films, against a bar of 3.5% and 19% for predicting no change", "least_change_taken_as_resolved": "7%"}, "dielectric constant κ": {"bar": "missed, with an error in a change of 37% (45% among films), against a bar of 15% and 90% for predicting no change", "least_change_taken_as_resolved": "57%"}, "mean bond length": {"bar": "missed, with an error in a change of 2.7% among films, against a bar of 2% and 22% for predicting no change", "least_change_taken_as_resolved": "4%"}, "mean coordination number": {"bar": "missed, with an error in a change of 13% (15% among films), against a bar of 10% and 69% for predicting no change", "least_change_taken_as_resolved": "17%"}}}, "atoms_in_the_cell": {"Ga": 28, "O": 57, "Zn": 15}, "density_g_per_cm3": 5.435, "youngs_modulus_gpa": 111.204, "mean_coordination": 4.465, "mean_bond_length_angstrom": 1.923, "formation_energy_ev_per_atom": -1.882, "static_dielectric_constant": 12.246, "refractive_index": 1.975, "bulk_modulus_gpa": 105.371, "shear_modulus_gpa": 41.992, "electronic_dielectric_constant": 3.769, "hse06_gap_between_levels_at_gamma_ev": 3.004, "failures": [], "structure_from_the_learned_potential": {"cubic_cell_side_angstrom": 10.601, "positions_angstrom": {"Ga": [[5.726, 4.241, 0.223], [9.945, 7.982, 8.96], [9.251, 10.115, 6.902], [4.242, 2.148, 6.737], [5.203, 7.617, 4.155], [5.164, 7.06, 9.61], [9.01, 0.38, 4.268], [5.969, 1.402, 3.686], [2.2, 1.05, 0.312], [8.859, 2.234, 8.153], [2.361, 8.504, 10.119], [0.204, 2.59, 5.571], [5.871, 8.956, 1.598], [2.947, 2.204, 3.368], [8.413, 3.205, 0.257], [8.008, 6.602, 0.651], [3.095, 10.177, 5.386], [8.507, 8.051, 3.279], [7.998, 7.256, 6.176], [1.712, 3.148, 8.484], [9.841, 0.044, 10.06], [0.511, 8.228, 4.904], [8.506, 3.536, 3.497], [4.452, 4.883, 7.555], [7.232, 9.419, 9.183], [6.702, 0.915, 6.693], [2.223, 5.342, 4.043], [5.562, 1.108, 0.687]], "O": [[7.446, 2.626, 7.04], [9.672, 3.935, 4.897], [3.834, 6.586, 7.565], [0.355, 6.699, 7.871], [8.946, 9.784, 2.822], [7.071, 4.537, 4.016], [5.934, 10.02, 10.492], [1.215, 6.351, 5.224], [5.106, 3.933, 6.123], [7.778, 1.787, 3.629], [5.716, 5.239, 9.069], [5.235, 1.023, 7.855], [7.784, 10.458, 5.591], [7.408, 4.858, 0.673], [2.824, 0.378, 3.72], [10.23, 9.816, 5.331], [4.722, 2.693, 3.118], [2.128, 3.509, 4.397], [10.006, 1.412, 6.925], [5.965, 8.25, 8.467], [10.558, 9.818, 8.497], [6.255, 7.072, 5.652], [1.498, 1.468, 9.225], [1.865, 5.662, 2.204], [0.288, 0.519, 0.93], [4.512, 9.006, 5.246], [4.068, 5.976, 3.932], [8.742, 9.131, 10.234], [6.708, 8.095, 3.078], [1.105, 8.4, 3.076], [8.915, 6.502, 9.647], [1.358, 4.305, 9.878], [8.334, 5.545, 6.811], [3.98, 1.457, 10.481], [8.961, 3.902, 9.128], [8.613, 8.368, 7.513], [6.355, 7.428, 0.475], [6.556, 2.579, 0.27], [2.037, 2.391, 1.703], [3.488, 3.385, 8.021], [4.32, 8.209, 2.457], [5.71, 0.189, 2.291], [2.7, 1.039, 6.462], [0.737, 3.719, 7.014], [9.209, 6.962, 1.958], [7.836, 0.204, 8.121], [8.984, 1.626, 9.947], [9.271, 7.372, 4.8], [9.363, 3.385, 1.834], [0.683, 7.834, 10.471], [2.612, 9.872, 0.754], [1.914, 8.847, 6.03], [10.531, 1.517, 4.022], [5.321, 1.237, 5.373], [4.24, 4.689, 1.059], [2.957, 9.344, 8.599], [3.588, 7.18, 10.48]], "Zn": [[2.847, 9.424, 2.599], [5.156, 4.365, 4.073], [4.31, 10.596, 9.116], [0.138, 2.122, 2.196], [10.506, 5.287, 9.218], [7.263, 4.151, 5.908], [2.064, 7.175, 7.066], [2.366, 4.198, 0.869], [7.696, 5.296, 8.602], [3.754, 6.449, 1.757], [1.611, 0.026, 7.796], [10.332, 5.35, 6.226], [0.132, 9.736, 2.167], [0.539, 6.956, 1.644], [4.988, 8.071, 6.842]]}}, "structure_relaxed_by_dft": {"cubic_cell_side_angstrom": 10.552, "positions_angstrom": {"Ga": [[5.687, 4.185, 0.213], [9.869, 7.985, 8.975], [9.21, 10.095, 6.856], [4.213, 2.172, 6.705], [5.159, 7.559, 4.143], [5.05, 7.014, 9.53], [9.02, 0.354, 4.194], [5.97, 1.386, 3.659], [2.213, 1.04, 0.32], [8.814, 2.277, 8.074], [2.326, 8.467, 10.121], [0.286, 2.608, 5.522], [5.784, 8.904, 1.597], [2.943, 2.183, 3.355], [8.394, 3.219, 0.256], [7.905, 6.57, 0.693], [3.168, 10.191, 5.337], [8.443, 8.005, 3.322], [7.954, 7.244, 6.173], [1.685, 3.127, 8.469], [9.893, 0.145, 9.92], [0.555, 8.213, 4.849], [8.52, 3.535, 3.459], [4.436, 4.872, 7.515], [7.209, 9.407, 9.146], [6.655, 0.905, 6.637], [2.225, 5.283, 4.113], [5.53, 1.105, 0.687]], "O": [[7.395, 2.63, 6.95], [9.685, 3.96, 4.848], [3.851, 6.595, 7.609], [0.411, 6.757, 7.963], [8.907, 9.698, 2.762], [7.079, 4.558, 3.958], [5.882, 9.977, 10.428], [1.25, 6.353, 5.271], [5.067, 3.918, 6.071], [7.774, 1.788, 3.582], [5.684, 5.202, 9.031], [5.182, 0.99, 7.803], [7.742, 10.402, 5.522], [7.353, 4.821, 0.728], [2.837, 0.366, 3.671], [10.187, 9.759, 5.302], [4.72, 2.679, 3.072], [2.121, 3.439, 4.472], [9.987, 1.43, 6.874], [5.94, 8.218, 8.447], [10.534, 9.762, 8.411], [6.218, 6.988, 5.647], [1.47, 1.421, 9.172], [1.867, 5.534, 2.265], [0.349, 0.435, 0.908], [4.553, 8.986, 5.226], [4.045, 5.928, 3.955], [8.741, 9.176, 10.205], [6.653, 8.002, 3.056], [1.044, 8.312, 3.013], [8.855, 6.503, 9.653], [1.306, 4.269, 9.875], [8.33, 5.535, 6.8], [3.97, 1.525, 10.406], [8.888, 3.937, 9.062], [8.541, 8.359, 7.517], [6.249, 7.381, 0.468], [6.555, 2.544, 0.235], [2.028, 2.365, 1.709], [3.461, 3.39, 8.008], [4.242, 8.164, 2.473], [5.693, 0.165, 2.286], [2.661, 1.096, 6.395], [0.709, 3.753, 7.022], [9.147, 6.922, 1.974], [7.806, 0.251, 8.076], [8.988, 1.679, 9.875], [9.25, 7.318, 4.817], [9.393, 3.371, 1.807], [0.604, 7.969, 0.094], [2.765, 9.842, 0.73], [1.952, 8.875, 5.987], [10.504, 1.519, 4.005], [5.253, 1.21, 5.324], [4.222, 4.659, 1.08], [2.915, 9.247, 8.552], [3.472, 7.072, 10.44]], "Zn": [[2.691, 9.343, 2.582], [5.174, 4.34, 4.008], [4.272, 10.524, 9.092], [0.124, 1.983, 2.153], [10.432, 5.256, 9.146], [7.25, 4.173, 5.851], [2.089, 7.274, 7.123], [2.367, 4.138, 0.871], [7.633, 5.341, 8.571], [3.725, 6.403, 1.779], [1.617, 0.003, 7.673], [10.284, 5.364, 6.183], [10.444, 9.274, 1.676], [0.509, 6.731, 1.742], [4.995, 8.075, 6.82]]}}, "run_times": ["melt and quench on the learned potential PET-MAD-S 1.6, 6 runs (100 atoms): 1,724 to 3,545 s each on 16 vCPUs (AMD EPYC, Intel Xeon).", "r²SCAN response to a field in our DFT code, 4 runs (100 atoms): 26 to 32 s each on one H100."]}